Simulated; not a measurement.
{"title": "Selective deposition: binding and first reactions of aniline on bare NiSi(010), in the setting Pnma, whose b is the shortest axis", "notation": "A star marks what is bound to the surface.", "series": [{"series": "Selective deposition: aniline on each surface", "what_changes": "the surface"}, {"series": "Selective deposition: each inhibitor on bare NiSi(010), in the setting Pnma, whose b is the shortest axis", "what_changes": "the inhibitor"}], "method": {"slab": "The slab was cut from the bulk crystal, with 5 atomic layers. The lowest 2 are held at the bulk's places. For this record DFT relaxed all but the 32 held atoms of the slab's 80 (Ni₄₀Si₄₀), in a periodic cell of 10.18 by 11.09 Å at 90° (1.13 nm²) that is 27.5 Å high.", "dft": "Plane-wave PAW DFT, with a cutoff of 510 eV (around which the plane waves fade out), a 3×3 mesh of k-points shifted from Γ by 0.5 and 0.5 of a step, Gaussian smearing of 0.2 eV and a dipole correction. Each gas is one molecule in a box, at the same cutoff. Structures were converged on r²SCAN+rVV10's own forces, to 0.03 eV/Å unless a doubt says otherwise, by our optimiser, in which a learned potential only chooses the next point. Each energy is then a single point with a search for lower electronic states, magnetic ones included. The values in optB88-vdW, rev-vdW-DF2 and RPBE are such single points on r²SCAN+rVV10's structures, and not those methods' own minima or saddles. RPBE has no dispersion term, so can put a state that dispersion binds, as it does a large adsorbed molecule, far too high.", "search_for_poses": "Poses of the whole molecule were proposed by the learned potential PET-MAD-S 1.6.0 and another learned potential, from 240 starts and by brief heating. DFT relaxed 6 of the lowest. The bound state is the lowest that stayed whole, of those and of the reactions' own starts, and a lower one may exist.", "search_for_reactions": "The sorts of reaction were chosen by rule, from the molecule's groups and the face's sites. Each was searched with the potential PET-MAD (PET-MAD-S 1.6, learned from r²SCAN without spin), with D3(BJ) added, from many docked starts at a few sites of each kind and from the lowest poses, by climbing from half-made bonds and by driving them. DFT followed the likeliest paths of the likeliest sorts, going by their tops and by how firmly their products are held. A product is its own path's, and a lower one may lie at another site. A saddle has a negative curvature in DFT, and was followed down on both sides. No barrier was searched for between the gas, the bound state and a path's own start. A lower path, or another reaction altogether, may exist.", "warnings": "The optimiser's points go through the program's interface for dynamics, which can warn of a trajectory's energy whenever the search jumps to an unrelated structure. A real change of electronic state at a given structure shows against its single point, and is then listed as a doubt.", "states": "All of these are r²SCAN+rVV10's, unless a key names another method. An atom's number is its place in the cell, and a bonded neighbour is any atom within about 1.3 times the sum of the covalent radii, which at a saddle can be a mere contact. Energies count from the surface before the step, with any arriving gas far away. An imaginary wavenumber is from DFT's curvature along a direction that the optimiser's model gave, so its size is a lower limit. Where a molecule has no bound empty level, its LUMO is a state of its box. The dipole is the whole cell's, and is positive where its positive end is on top. Lists of vibrations hold the other atoms still, and so can give a smaller imaginary one. Positions are those of the molecule and the atoms that hold it, with the vacuum along +z."}, "known_errors": ["This method's transition states missed our check against measurements: r²SCAN+rVV10 put 18 of 19, mostly of small molecules on silicon and metals, lower against the gas than experiments do, and was off by 0.38 eV on average (76% of their mean size, or 3.7 decades in a rate at 250 °C), and rev-vdW-DF2 by 0.30 eV (59%). A second check judged r²SCAN+rVV10's mean errors by pass marks that we fixed beforehand. Its measurements are mostly of small molecules, and its desorptions mostly of weakly bound ones, near 200 K. The 55 free-energy barriers to desorption from metals were 22% off, mostly too high, which passes, but is no better than guessing one value for all (rev-vdW-DF2 was 30% off, mostly too low, and misses). Without Au and Ag r²SCAN+rVV10's error is 32%, which would miss. The 31 on bare oxides and graphite were 18% off, which passes (rev-vdW-DF2 was 29% off, and misses). The 20 prefactors of desorption were 1.5 decades off, mostly too high, which only just passes, but is no better than guessing one value for all. The 16 free-energy barriers to a first reaction on metals were 26% off, mostly too low, which misses (rev-vdW-DF2 was 26% off, mostly too low, and misses). The 14 free-energy barriers to a layer's decomposition on metals were 51% off, mostly too high, which misses, and is no better than guessing one value for all (rev-vdW-DF2 was 50% off, and misses). The worst was four times too high, in a perfect layer that left its fragments no free site, and 3 more layers gave no value. The 10 chances that a precursor reacts at a collision were 4.2 decades off, too high in 8, which misses, and is no better than guessing one value for all (rev-vdW-DF2 was 4.0 decades off, too high in 8, and misses). About half of those references are our estimates from the dose that saturates a face, whereas the calculation is for its best site. The 12 chances that H₂ or CH₄ reacts at a collision with a metal were 1.6 decades off, too high in 12, which passes (rev-vdW-DF2 was 1.0 decades off, too high in 10, and passes). The 43 full layers' densities were 27% off, which misses. On metals the outcome was right for 42 of 43 molecules that react on heating, and 18 of 27 that leave whole, which misses. Another 5 of its slowest cases hadn't ended. No rate was checked for a precursor of Mo, Ru or Hf, on a native oxide, or for any precursor on a layer.", "In r²SCAN+rVV10, 39 bound states moved by 0.02 eV on average (1% of the binding), and by 0.2 eV at most. The tops of 34 fastest reactions moved by 0.11 eV (11% of the barrier): four were lower by 0.1 to 0.5 eV, and three were higher, the worst by 0.8 and 1.2 eV. Once a slower reaction's top fell by 0.5 eV, which made it the fastest. Both searches share their potentials and their rules for sites, so they can miss the same path.", "Outside the rates, energies are electronic ones, extrapolated to no smearing, with no zero-point, thermal or entropy terms and no spin–orbit coupling. They hold for this slab and coverage, and the slab's size wasn't varied for this case.", "The face is one ideal slab, without steps, defects or impurities other than any that its description names, and it carries one such molecule in each cell.", "These are calculated steps on ideal slabs, and no forecast of whether or where a film grows, even where the methods agree. A rule that we built on such steps called 22 of 50 published cases of selective deposition rightly (44%), where always saying “no selectivity” gets 25.", "The NiSi(010) slab isn't in its lowest form. The values here count from the slab as it was prepared, unless they say otherwise. We didn't test whether a state has taken a lower form."], "binding": {"value": {"quantity": "adsorption energy, which is negative where it binds. With its sign turned it's the barrier to desorption, if none lies in the way of adsorption", "eV": {"r²SCAN+rVV10": -2.29, "optB88-vdW": -1.82, "rev-vdW-DF2": -1.93, "RPBE": -0.32}, "agreement": "The slab's 3 methods with dispersion agree on the sign, and span 0.47 eV, or 21% of r²SCAN+rVV10's value. RPBE, without dispersion, has the same sign as r²SCAN+rVV10."}, "relaxed_poses_above_the_lowest_in_r²SCAN+rVV10_eV": "0.00, 0.00, 0.18, 0.39, 0.57, 0.68. These are the relaxations' own energies, before any search for a lower magnetic state.", "held_by": "3 bonds between its C and the face's Si and 2 bonds between its C and the face's Ni", "shortest_distances_Å": {"its C to the face's Si": 2.01, "its C to the face's Ni": 2.11}, "its_most_stretched_bond": "C–C, by 11%", "states": {"the surface alone": {"bonded_neighbours_Å": {"Si73": "Ni71 2.22, Ni65 2.34, Ni53 2.36, Ni49 2.36, Si61 2.46", "Si79": "Ni68 2.22, Ni72 2.34, Ni49 2.36, Ni55 2.36, Si58 2.46"}, "bader_charges_e": {"Si73": 0.28, "Si79": 0.28}, "work_function_eV": 4.78, "dipole_e_Å": 0.1}, "the free molecule": {"bonded_neighbours_Å": {"N81": "H88 1.01, H89 1.01, C82 1.39", "C83": "H90 1.08, C84 1.39, C82 1.40", "C87": "H94 1.08, C86 1.39, C82 1.40"}, "bader_charges_e": {"N81": -1.15, "C83": -0.02, "C87": -0.02}, "homo_lumo_gap_eV": {"r²SCAN+rVV10": 4.29}}, "the bound molecule": {"bonded_neighbours_Å": {"Si73": "C83 2.02, Ni71 2.30, Ni49 2.34, Ni65 2.39, Ni53 2.40, Si61 2.55", "Si79": "C87 2.01, Ni68 2.26, Ni55 2.30, Ni49 2.39, Ni72 2.42, Si58 2.49", "N81": "H89 1.01, H88 1.02, C82 1.34", "C87": "H94 1.09, C82 1.46, C86 1.54, Si79 2.01"}, "bader_charges_e": {"Si73": 0.78, "Si79": 0.78, "N81": -1.24, "C83": -0.48, "C87": -0.5, "sum over the atoms from the gas": -1.31}, "work_function_eV": 3.67, "dipole_e_Å": 0.8}}, "vibrations": {"method": "r²SCAN+rVV10, harmonic, with imaginary wavenumbers written as negative", "moving_atoms": "C6H7NSi3", "zero_point_energy_less_the_reactants_eV": 0.02, "wavenumbers_per_cm": [3556, 3433, 3158, 3125, 3090, 3050, 2981, 1649, 1510, 1490, 1418, 1369, 1300, 1295, 1262, 1177, 1097, 1082, 1056, 1011, 955, 921, 914, 869, 840, 769, 753, 698, 612, 591, 586, 569, 513, 498, 466, 428, 388, 345, 340, 324, 311, 305, 293, 285, 259, 245, 212, 179, 153, 127, 106]}, "positions_Å": "Ni49 10.19 1.69 11.16; Ni53 12.74 1.07 11.26; Ni55 7.65 1.09 11.15; Si58 11.09 -0.51 11.18; Si61 13.69 3.25 11.23; Ni65 12.65 4.85 12.46; Ni68 7.50 -1.47 12.55; Ni71 10.02 4.26 12.78; Ni72 10.07 -2.14 12.46; Si73 11.67 2.68 12.69; Si75 6.96 2.64 12.80; Si79 9.14 0.09 12.59; N81 11.12 -0.03 15.14; C82 10.48 1.07 14.76; C83 11.22 2.30 14.62; C84 10.37 3.54 14.73; C85 9.00 3.49 14.58; C86 8.20 2.25 14.38; C87 9.07 0.98 14.40; H88 10.69 -0.94 14.97; H89 12.14 -0.03 15.11; H90 12.13 2.33 15.21; H91 10.84 4.42 15.15; H92 8.43 4.37 14.89; H93 7.49 2.18 15.22; H94 8.59 0.18 14.97"}, "reactions": [{"sort": "scission of its N–H bond", "equation": "aniline → NHPh* + H*, by N–H scission", "reacting_bonds": {"where_the_path's_search_began": "over one Ni atom", "bonds_to_break": ["N81–H88"], "pairs_that_the_search_drew_together": ["H88–Ni66", "N81–Ni66"]}, "outcome": "One saddle was found on the path. DFT relaxed another start to a lower form of the product than the path's end, and that gives the reaction energy. No way to it was joined.", "values": [{"quantity": "barrier, from the bound molecule to the highest saddle", "eV": {"optB88-vdW": 0.94, "rev-vdW-DF2": 0.94, "RPBE": 0.99}}, {"quantity": "energy of the highest saddle, from the reactants apart", "eV": {"r²SCAN+rVV10": -1.29, "optB88-vdW": -0.88, "rev-vdW-DF2": -0.98, "RPBE": 0.66}, "agreement": "The slab's 3 methods with dispersion agree on the sign, and span 0.41 eV, or 32% of r²SCAN+rVV10's value. RPBE, without dispersion, has the opposite sign to r²SCAN+rVV10."}, {"quantity": "reaction energy with all the products on the surface, from the reactants apart", "eV": {"r²SCAN+rVV10": -2.4, "optB88-vdW": -2.03, "rev-vdW-DF2": -2.02, "RPBE": -0.44}, "agreement": "The slab's 3 methods with dispersion agree on the sign, and span 0.38 eV, or 16% of r²SCAN+rVV10's value. RPBE, without dispersion, has the same sign as r²SCAN+rVV10."}], "states": [{"state": "the path's start", "is": "a minimum", "energy_eV": -2.29, "lengths_Å": {"N81–H88": 1.02, "H88–Ni66": 3.09, "N81–Ni66": 3.26}, "bonded_neighbours_Å": {"Ni66": "Si62 2.19, Si77 2.22, Si58 2.24, Si74 2.32", "N81": "H89 1.01, H88 1.02, C82 1.34", "H88": "N81 1.02"}, "bader_charges_e": {"Ni66": -0.58, "N81": -1.24, "H88": 0.43, "sum over the atoms from the gas": -1.31}, "work_function_eV": 3.67, "dipole_e_Å": 0.8, "other_bonds_since_the_reactants": "Ni71–C84, Ni71–C85, Si73–C83, Si75–C86 and Si79–C87 formed"}, {"state": "the saddle", "is": "a saddle", "energy_eV": -1.29, "lengths_Å": {"N81–H88": 1.65, "H88–Ni66": 2.0, "N81–Ni66": 2.99}, "imaginary_wavenumber_per_cm": 572, "bonded_neighbours_Å": {"Ni66": "Si62 2.22, Si77 2.25, Si58 2.29, Si74 2.34", "N81": "H89 1.02, C82 1.30", "H88": "Ni72 1.65"}, "bader_charges_e": {"Ni66": -0.39, "N81": -1.17, "H88": 0.02}, "work_function_eV": 4.18, "dipole_e_Å": 0.48, "other_bonds_since_the_reactants": "Ni71–C84, Ni71–C85, Ni72–H88, Si73–C83, Si75–C86 and Si79–C87 formed"}, {"state": "the path's end", "is": "a minimum", "energy_eV": -1.41, "lengths_Å": {"N81–H88": 2.42, "H88–Ni66": 1.69, "N81–Ni66": 3.51}, "bonded_neighbours_Å": {"Ni66": "H88 1.69, Si62 2.24, Si77 2.25, Si58 2.32, Si74 2.35", "N81": "H89 1.02, C82 1.28", "H88": "Ni72 1.59, Ni66 1.69"}, "bader_charges_e": {"Ni66": -0.32, "N81": -1.19, "H88": -0.17, "sum over the atoms from the gas": -2.05}, "work_function_eV": 4.44, "dipole_e_Å": 0.32, "other_bonds_since_the_reactants": "Ni71–C84, Ni71–C85, Ni72–H88, Si73–C83, Si75–C86 and Si79–C87 formed"}, {"state": "the products together on the surface", "bonded_neighbours_Å": {"Ni66": "Si62 2.19, Si58 2.24, Si77 2.28, Si74 2.35", "N81": "H89 1.02, C82 1.35, Si77 1.82", "H88": "Si73 1.51"}, "bader_charges_e": {"Ni66": -0.49, "N81": -1.52, "H88": -0.7}, "work_function_eV": 4.06, "dipole_e_Å": 0.55}], "vibrations_at_its_top": {"method": "r²SCAN+rVV10, harmonic, with imaginary wavenumbers written as negative", "moving_atoms": "C6H7NSi3", "zero_point_energy_less_the_reactants_eV": -0.21, "wavenumbers_per_cm": [3417, 3153, 3124, 3077, 3049, 2985, 1537, 1514, 1383, 1350, 1297, 1290, 1254, 1183, 1121, 1085, 1064, 1026, 972, 946, 923, 897, 873, 821, 805, 772, 752, 709, 624, 612, 580, 562, 518, 486, 462, 433, 367, 341, 331, 316, 307, 298, 287, 280, 251, 240, 206, 170, 149, 114, -570]}, "positions_Å": {"the saddle": "Si58 0.93 10.60 11.13; Si62 3.40 8.71 10.93; Ni66 2.39 9.69 12.65; Ni71 -0.15 15.32 12.77; Ni72 -0.03 9.03 12.50; Si73 1.52 13.75 12.71; Si74 1.71 7.45 12.56; Si75 -3.21 13.71 12.81; Si77 4.12 11.11 12.67; Si79 -1.05 11.20 12.58; N81 0.95 10.93 14.96; C82 0.37 12.06 14.70; C83 1.09 13.34 14.59; C84 0.22 14.56 14.75; C85 -1.15 14.52 14.59; C86 -1.95 13.28 14.37; C87 -1.08 12.00 14.35; H88 0.71 9.85 13.73; H89 1.96 11.03 15.08; H90 1.99 13.37 15.21; H91 0.68 15.44 15.18; H92 -1.71 15.39 14.92; H93 -2.65 13.19 15.21; H94 -1.54 11.21 14.95", "the products together on the surface": "Si58 0.98 10.58 11.17; Si62 3.42 8.71 10.90; Ni66 2.47 9.70 12.60; Ni69 5.00 15.41 12.87; Si73 1.58 13.81 12.72; Si74 1.73 7.47 12.55; Si75 6.62 13.80 12.50; Si77 4.18 11.20 12.73; N81 4.32 12.16 14.27; C82 5.15 13.19 14.56; C83 4.65 14.50 14.84; C84 5.54 15.54 15.15; C85 6.92 15.28 15.38; C86 7.42 14.03 15.12; C87 6.59 13.04 14.49; H88 1.81 13.27 14.11; H89 3.36 12.44 14.46; H90 3.58 14.64 14.95; H91 5.13 16.51 15.42; H92 7.55 16.07 15.76; H93 8.47 13.81 15.26; H94 6.96 12.02 14.42"}}, {"sort": "scission of one of its C–H bonds", "equation": "aniline → C₆H₆N* + H*, by C–H scission", "reacting_bonds": {"where_the_path's_search_began": "at a C bonded to two C and one H, with the molecule's H brought to a Si atom bonded to four Ni and one Si, and its C to a Si atom bonded to four Ni and one Si", "bonds_to_break": ["C83–H90"], "pairs_that_the_search_drew_together": ["H90–Si73", "C83–Si77"]}, "outcome": "One saddle was found on the path.", "values": [{"quantity": "barrier, from the bound molecule to the highest saddle", "eV": {"optB88-vdW": 1.19, "rev-vdW-DF2": 1.28, "RPBE": 0.79}}, {"quantity": "energy of the highest saddle, from the reactants apart", "eV": {"optB88-vdW": -0.63, "rev-vdW-DF2": -0.64, "RPBE": 0.47}}, {"quantity": "reaction energy with all the products on the surface, from the reactants apart", "eV": {"r²SCAN+rVV10": -2.17, "optB88-vdW": -1.83, "rev-vdW-DF2": -1.78, "RPBE": -0.75}, "agreement": "The slab's 3 methods with dispersion agree on the sign, and span 0.39 eV, or 18% of r²SCAN+rVV10's value. RPBE, without dispersion, has the same sign as r²SCAN+rVV10."}], "states": [{"state": "the saddle", "is": "a saddle", "lengths_Å": {"C83–H90": 1.33, "H90–Si73": 1.94, "C83–Si77": 2.01}, "imaginary_wavenumber_per_cm": 795, "bonded_neighbours_Å": {"Si73": "Ni71 2.30, Ni65 2.43, Ni53 2.44, Ni49 2.46, Si61 2.47", "Si77": "C83 2.01, Ni66 2.30, Ni53 2.37, Ni51 2.39, Ni70 2.42, Si60 2.52", "C83": "H90 1.33, C84 1.43, C82 1.43, Si77 2.01", "H90": "C83 1.33"}, "bader_charges_e": {"Si73": 0.19, "Si77": 0.81, "C83": -0.58, "H90": -0.01, "sum over the atoms from the gas": -0.5}, "work_function_eV": 3.85, "dipole_e_Å": 0.69, "other_bonds_since_the_reactants": "Ni66–N81 formed"}, {"state": "the path's end", "is": "a minimum", "energy_eV": -2.17, "lengths_Å": {"C83–H90": 2.98, "H90–Si73": 1.5, "C83–Si77": 1.89}, "bonded_neighbours_Å": {"Si73": "H90 1.50, Ni71 2.28, Ni49 2.39, Ni53 2.44, Ni65 2.44, Si61 2.47", "Si77": "C83 1.89, Ni66 2.29, Ni53 2.41, Ni51 2.41, Ni70 2.43, Si60 2.46", "C83": "C84 1.40, C82 1.40, Si77 1.89", "H90": "Si73 1.50"}, "bader_charges_e": {"Si73": 0.83, "Si77": 0.94, "C83": -0.67, "H90": -0.69, "sum over the atoms from the gas": -1.33}, "work_function_eV": 3.89, "dipole_e_Å": 0.66, "other_bonds_since_the_reactants": "Ni66–N81 formed"}]}], "rates": {"about": "Rates are by transition-state theory, from each named method's energies on r²SCAN+rVV10's structures, with a value for each temperature. The spread is the range of the methods' logarithms. rev-vdW-DF2 and optB88-vdW are close kin, so their agreement shows little. Gases are ideal, with their translation, rigid rotation, symmetry number and spin. Calculated vibrations are r²SCAN+rVV10's harmonic ones, of the whole molecule and of the surface's light atoms that it engages. A small imaginary one counts as real, and any under 50 cm⁻¹ is raised to that. Estimated vibrations come from a rule of ours, which turns a gas's rigid motions into soft vibrations and is fitted to calculated ones, so their prefactors are only typical ones. On 919 calculated states, most of them outside that fit, it misses the free energy's thermal part by 12% on average (about 13-fold in a rate at 280 °C), and by far more with bulky ligands, so it's shifted to match a like calculated state where there is one. Every site is taken to cover 0.2 nm², to match the calculated one, to ignore its neighbours and to trap each molecule that strikes it while it's empty. Desorption follows from that by detailed balance. “At once” marks a constant over kT/h, about 10¹³ s⁻¹, where this theory fails and no spread is given. A reaction's rate is how fast an unreacted site is converted for good, if that were its only reaction. A product can fall back until its by-product leaves, or until a further step uses it up, which is assumed to take a second. Only the time that a site spends unreacted is counted, so a rate can exceed that step's. An H atom that splits off an arriving molecule on a metal is assumed not to return. The rate includes the wait for a molecule, so it can't exceed the collisions, and methods that all reach that limit may still differ on the barrier. Tunnelling, other conformers and a weakly bound molecule's free gliding are left out, so the spread isn't the whole error. These are single steps on an ideal face, and not rates of growth.", "celsius": [150, 250, 350, 450], "gas_pressure_Pa": 10, "log10_collisions_with_a_site_per_second": [4.4, 4.4, 4.3, 4.3], "the_whole_molecule": {"vibrations": "calculated", "entropy_of_adsorption_J_per_mol_K_at_250_C_and_1_bar": -229, "desorption": {"log10_prefactor_per_second_at_250_C": 20.1, "arrhenius_activation_energy_eV_at_250_C": {"r²SCAN+rVV10": 2.25, "rev-vdW-DF2": 1.89, "optB88-vdW": 1.78}, "log10_rate_constant_per_second": {"r²SCAN+rVV10": [-6.7, -1.5, 1.9, 4.4], "rev-vdW-DF2": [-2.4, 1.9, 4.8, 6.9], "optB88-vdW": [-1.2, 2.9, 5.7, 7.6], "spread": [5.5, 4.4, 3.8, 3.2]}}, "log10_share_of_sites_taken_if_it_did_not_react": {"r²SCAN+rVV10": [0.0, 0.0, 0.0, -0.3], "rev-vdW-DF2": [0.0, 0.0, -0.6, -2.6], "optB88-vdW": [0.0, 0.0, -1.3, -3.3], "spread": [0.0, 0.0, 1.3, 3.0]}}, "reactions": [{"equation": "aniline → NHPh* + H*, by N–H scission", "note": "By r²SCAN+rVV10 at 250 °C its H could return within a second, so its rate holds only if that H is carried off.", "vibrations": "calculated", "over_its_transition_state_from_the_bound_molecule": {"log10_prefactor_per_second_at_250_C": 12.9, "arrhenius_activation_energy_eV_at_250_C": {"r²SCAN+rVV10": 0.8, "rev-vdW-DF2": 0.75, "optB88-vdW": 0.75}, "log10_rate_constant_per_second": {"r²SCAN+rVV10": [3.4, 5.2, 6.4, 7.4], "rev-vdW-DF2": [4.1, 5.8, 6.9, 7.8], "optB88-vdW": [4.1, 5.8, 6.9, 7.8], "spread": [0.7, 0.6, 0.5, 0.4]}}, "log10_reverse_rate_constant_per_second": {"r²SCAN+rVV10": [0.2, 2.5, 4.0, 5.2], "rev-vdW-DF2": [1.2, 3.3, 4.7, 5.7], "optB88-vdW": [-0.2, 2.1, 3.7, 4.9], "spread": [1.4, 1.2, 0.8]}, "log10_chance_that_a_colliding_molecule_reacts_before_it_leaves": {"r²SCAN+rVV10": [0.0, 0.0, 0.0, 0.0], "rev-vdW-DF2": [0.0, 0.0, 0.0, -0.1], "optB88-vdW": [0.0, 0.0, 0.0, -0.2], "spread": [0.0, 0.0, 0.0, 0.2]}, "log10_rate_per_site_per_second_if_it_were_the_only_reaction": {"r²SCAN+rVV10": [3.3], "rev-vdW-DF2": [3.9, 4.4], "optB88-vdW": [3.9, 4.4, 4.1]}}, {"equation": "aniline → C₆H₆N* + H*, by C–H scission", "note": "By r²SCAN+rVV10 at 250 °C its H could return within a second, so its rate holds only if that H is carried off.", "vibrations": "calculated and estimated", "over_its_transition_state_from_the_bound_molecule": {"log10_prefactor_per_second_at_250_C": 12.9, "log10_rate_constant_per_second": {"rev-vdW-DF2": [0.0, 2.5, 4.2, 5.4], "optB88-vdW": [1.1, 3.4, 4.9, 6.0]}}, "log10_rate_per_site_per_second_if_it_were_the_only_reaction": {"rev-vdW-DF2": [0.0, 2.5, 3.5, 2.8], "optB88-vdW": [1.1, 3.3, 3.5, 2.7]}}]}, "notes_on_the_results": {"doubts": ["This five-layer slab takes a (1×2) distortion of up to 0.5 Å, which is calculated and not a measured one, and an adsorbate can change it."]}, "run_times": ["placing of the adsorbate's starts, by geometry alone: 2 s on 4 vCPUs (AMD EPYC).", "relaxations with a learned potential, and not DFT, 2 runs (94 atoms): 1 to 31 s each on one shared H100.", "anneals by molecular dynamics, and relaxations with a learned potential, and not DFT, 3 runs (94 atoms): 31 to 47 s each on one shared H100.", "search for poses with the learned potential PET-MAD-S 1.6.0 and D3 (94 atoms): 1,492 s on 16 vCPUs (AMD EPYC).", "r²SCAN+rVV10 relaxation, with the learned potential PET-MAD choosing the steps, 9 runs (80 to 94 atoms): 183 to 862 s each on 16 vCPUs (AMD EPYC, Intel Xeon).", "r²SCAN+rVV10 single point, with a search for lower electronic states, 10 runs (80 to 94 atoms): 458 to 2,033 s each on 16 vCPUs (AMD EPYC, Intel Xeon).", "r²SCAN+rVV10 relaxation of a molecule in the DFT code, with the learned potential PET-MAD choosing the steps (14 atoms): 25 s on 8 vCPUs (AMD EPYC).", "r²SCAN+rVV10 single point of a molecule in the DFT code, with a search for lower electronic states (14 atoms): 47 s on 8 vCPUs (AMD EPYC).", "search for the step's paths with the learned potential PET-MAD and D3(BJ), 2 runs (94 atoms): 2,906 to 3,592 s each on 16 vCPUs (AMD EPYC).", "r²SCAN+rVV10 search for saddles and their ends in the DFT code, with the learned potential PET-MAD choosing the steps, 2 runs (94 atoms): 4,338 to 4,983 s each on 32 vCPUs (Intel Xeon).", "rev-vdW-DF2 single point of a molecule in the DFT code, with a search for lower electronic states (14 atoms): 17 s on 8 vCPUs (AMD EPYC).", "optB88-vdW single point of a molecule in the DFT code, with a search for lower electronic states (14 atoms): 16 s on 8 vCPUs (AMD EPYC).", "RPBE single point of a molecule in the DFT code, with a search for lower electronic states (14 atoms): 9 s on 8 vCPUs (AMD EPYC).", "rev-vdW-DF2 single point, with a search for lower electronic states, 3 runs (80 to 94 atoms): 274 to 472 s each on 16 vCPUs (AMD EPYC, Intel Xeon).", "optB88-vdW single point, with a search for lower electronic states, 3 runs (80 to 94 atoms): 282 to 530 s each on 16 vCPUs (AMD EPYC, Intel Xeon).", "RPBE single point, with a search for lower electronic states, 3 runs (80 to 94 atoms): 219 to 256 s each on 16 vCPUs (AMD EPYC).", "rev-vdW-DF2 single points on 3 structures in the DFT code, with a search for lower electronic states, 2 runs (94 atoms): 879 to 2,562 s each on 16 vCPUs (AMD EPYC, Intel Xeon).", "optB88-vdW single points on 3 structures in the DFT code, with a search for lower electronic states, 2 runs (94 atoms): 720 to 1,179 s each on 16 vCPUs (AMD EPYC).", "RPBE single points on 3 structures in the DFT code, with a search for lower electronic states, 2 runs (94 atoms): 712 to 1,498 s each on 16 vCPUs (AMD EPYC, Intel Xeon).", "r²SCAN+rVV10 force constants by finite differences in the DFT code, 10 runs (80 to 94 atoms): 657 to 3,272 s each on 16 vCPUs (AMD EPYC, Intel Xeon).", "r²SCAN+rVV10 force constants by finite differences in the DFT code (14 atoms): 442 s on 8 vCPUs (AMD EPYC)."]}